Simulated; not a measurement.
{"formula": "IrPt2Ag", "space_group": "R-3m", "property": "Mössbauer parameters", "of": {"nucleus": "193Ir"}, "method": {"name": "r²SCAN", "program": "dft", "known_error": "These runs use's own PAW data, which differ from the ground state's."}, "notes": ["Spin–orbit coupling is left out, which can move the gradients at and beside Ir and Pt. In our tests it moved some heavy elements' by next to nothing, and Bi's in Bi₂Se₃ by over half."], "structure": {"cell": {"a": 2.766, "c": 27.83}, "sites": [["Ir", "3a", 0, 0, 0], ["Pt", "6c", 0, 0, 0.2533], ["Ag", "3b", 0, 0, 0.5]], "relaxed_in": "r²SCAN", "starting_structure": "a calculated one from the Alexandria database"}, "values": {"sites": {"Ir": {"isomer_shift_mm_per_s": -0.44, "quadrupole_splitting_mm_per_s": 0.43, "Vzz_1e21_V_per_m2": 2.79, "asymmetry": 0, "Vzz_axis": "along c"}}}, "ground_state": {"method": "r²SCAN", "program": "dft", "energy_above_hull_meV_per_atom": 92, "magnetic_order": "none"}, "notes_on_the_results": {"notes": ["The parameters are for atoms at rest. Velocities are for the γ ray of 73 keV. The splitting has the sign of eQVzz, for the ground level's tabulated quadrupole moment Q of +751 mb (Stone, IAEA, INDC(NDS)-0833, 2021).", "By Löwdin's projections in the DFT code, Ir's d orbitals hold 7.89 electrons, and dxy + dx²−y² − (dxz + dyz)/2 − dz² is +0.01, with z along the axis of Vzz. These counts move charge from anions to cations, so they compare only between sites with like neighbours, and to about 0.03 electron. A positive imbalance makes Vzz more positive, but uneven p orbitals, which aren't counted, often outweigh it.", "The isomer shift is against Ir metal, from the density at the nucleus by a straight line that is fitted to the measured shifts of 7 sites. So few sites make the known error itself unsure, and five of them are complex ions, which we calculated in salts of our own choice."]}, "run_times": {"this_property": ["r²SCAN single point with electric field gradients (4 atoms, 16,000 k-points): 48 s on 4 vCPUs (Intel Xeon).", "r²SCAN single point with electric field gradients on a coarser k-mesh as a check (4 atoms, 6,912 k-points): 66 s on 4 vCPUs (Intel Xeon).", "r²SCAN single point (4 atoms, 3,456 k-points): 29 s on 4 vCPUs (Intel Xeon).", "Together these used 9.5 vCPU-minutes."]}}